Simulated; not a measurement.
{"what": "The least recoil energy that knocks TiH off a surface, as in sputtering and in the ion step of plasma atomic layer etching", "surface": "bare TiN(100), then modified (added H: 8 in the cell, or 11.2 per nm²)", "kick": "It's given to the group TiH, led by its Ti, along the outward normal.", "series": "Other records change the material, its ending, the modifier, its coverage, the kicked atoms or the angle.", "method": "Born–Oppenheimer molecular dynamics in plane-wave PAW DFT, with r²SCAN in VASP, a cutoff of 400 eV and no dipole correction. It has a shifted 2×2 mesh, Gaussian smearing of 0.2 eV, whose free energy it follows, and the PAW files H, N and Ti_pv.", "search": "The kicked atoms are given one common velocity, and the rest start still, at 0 K. Velocity Verlet moves them on VASP's forces, with no thermostat and a time step that keeps each move under about 0.1 Å. As bonds stretch, the electrons are solved again from spin-polarised starts, and a lower state is taken. A trial near the threshold then goes back to about where that state became the lower. The energy that it still gains is added to the outward motion of the kicked atoms and their ligands. A trial ends once the leading atom has turned back, or has come clear, with whatever it carries, by 2.5 Å more than the covalent radii's sum and at least 4 Å, or by 0.8 Å less once it's over the whole slab and pulled by under 0.2 eV/Å. One that does neither in 1.6 ps or 700 steps, or that nears the slab's next image, counts as not leaving. One that is clear counts as leaving if it has energy to spare. That is its kinetic energy along the normal, less the binding that remains and the numerical drift of the total energy, of which a hot molecule, or one with atoms that weren't kicked, is charged only its rise's share. The binding comes from the slab and the fragment calculated apart, each neutral and as it stands. Kicks are tried until one that takes it off and one that doesn't lie within 6%. That assumes that a stronger kick never does less, which can fail where the atom runs into others or can take them with it. Where that seemed likely, a weaker kick was tried too.", "limits": "This is one site and one direction, and counts only the first flight. What leaves is taken to be neutral, and the electrons stay in their lowest state that was found. Their total spin is free to change, which a real flight may be too quick for, and would then cost more. There are no vibrations, which would spread the threshold, and no spin–orbit coupling, which would lower it for a heavy open-shell atom. It isn't the ion energy at which sputtering begins, since an ion passes on only part of its energy, and that has to be turned outwards.", "check_against_measurements": "Three thresholds in r²SCAN were checked against electron-beam damage. A threshold's largest part is the energy to free an atom, which was checked by 24 elements' cohesive energies, without zero-point or spin–orbit terms. In r²SCAN those are a mean of 0.36 eV (6%) off, and the differences between elements 0.51 eV (25%), of which 94% have the right sign. The three thresholds meet the marks that were set beforehand, and those differences miss theirs, of 20%. Neither check has a surface of this sort, so it's unchecked.", "slab": "Ti₃₂H₈N₃₂, over 71 Å². The slab was cut from the bulk crystal, with 4 atomic layers. The lowest 2 are held at the bulk's places. The modified layer is the lowest, in r²SCAN+rVV10 in our DFT code, of those that learned potentials proposed after 11,277 trial structures. A plasma leaves a layer that is less ordered, and often thicker. Its lattice is r²SCAN+rVV10's, from our DFT code. Its free atoms were relaxed in r²SCAN in VASP, to a largest force of 0.03 eV/Å.", "threshold_in_r²SCAN": {"eV": 8.63, "between_eV": [8.395, 8.857], "found": "as the middle of those two kicks, to within 2.7%", "the_Ti_leaves_just_above_it_as": "TiH", "ratio_to_the_frozen_removal_energy": 1.09}, "the_kicked_atoms": {"about": "In r²SCAN, before the kick. Bonds are judged by distance, up to 1.25 times the covalent radii's sum, but none is counted between a compound's cations, and only one for an H on a non-metal. Bader's charges scatter by about 0.1 e between like atoms.", "kicked_mass_Da": 48.9, "depth_of_the_Ti_under_the_highest_atom_Å": 2.67, "bonds_to_the_rest_Å": {"Ti–N": [2.02, 2.1, 2.15, 2.15], "Ti–H": [2.11]}, "bonds_within_the_group_Å": {"Ti–H": [1.83]}, "in_the_way": "Going straight, a kicked Ti would pass 1.90 Å from H 66. They're 2.97 Å apart at rest, and their covalent radii sum to 1.91.", "Bader_charges_e": {"the_kicked_Ti": 1.72, "the_whole_group": 1.14, "mean_of_the_atoms_that_hold_it": {"H": -0.69, "N": -1.73}}}, "frozen_removal_energy": {"about": "The energy to take the kicked atoms far away with every atom frozen, theirs and the slab's, as single points on the r²SCAN structure. The slab and the free atoms are each neutral, and each the lowest that a few starting spins led to. The other methods start from r²SCAN's electronic states, and only rVV10 has long-range dispersion. Nothing relaxes, so it's more than a desorption energy.", "eV": {"r²SCAN": 7.94, "r²SCAN+rVV10": 8.28, "PBEsol": 9.25, "RPBE": 7.28}, "the_methods": "agree that it costs energy", "spread_eV": 1.97, "spread_%_of_r²SCAN's": 24.8, "moments_in_r²SCAN_μB": {"free TiH": 3, "the slab that is left": 0.04}}, "trials_in_r²SCAN": [{"kick_eV": 8.395, "outcome": "the Ti turned back", "after_fs": 367, "steps_calculated": 249, "highest_rise_of_the_group's_centre_Å": 4.28, "gained_by_changes_of_spin_state_eV": 0.06, "drift_of_the_total_energy_%_of_the_kick": 0.9}, {"kick_eV": 8.857, "outcome": "TiH leaves", "after_fs": 219, "steps_calculated": 150, "highest_rise_of_the_group's_centre_Å": 5.02, "kinetic_energy_along_the_normal_eV": 0.32, "binding_that_remains_eV": 0.18, "spare_eV": 0.13, "gained_by_changes_of_spin_state_eV": 0.03, "drift_of_the_total_energy_%_of_the_kick": 0.1}, {"kick_eV": 9.344, "outcome": "TiH leaves", "after_fs": 203, "steps_calculated": 140, "highest_rise_of_the_group's_centre_Å": 5.56, "kinetic_energy_along_the_normal_eV": 0.77, "binding_that_remains_eV": 0.12, "spare_eV": 0.64, "gained_by_changes_of_spin_state_eV": 0.01, "drift_of_the_total_energy_%_of_the_kick": 0.1}, {"kick_eV": 11.42, "outcome": "TiH leaves", "after_fs": 158, "steps_calculated": 111, "highest_rise_of_the_group's_centre_Å": 6.42, "kinetic_energy_along_the_normal_eV": 2.82, "binding_that_remains_eV": 0.07, "spare_eV": 2.69, "gained_by_changes_of_spin_state_eV": 0.02, "drift_of_the_total_energy_%_of_the_kick": 0.5}], "the_slowest_flight_that_left": {"about": "In r²SCAN, after the kick of 8.857 eV. The rise, the kinetic energy and the pull are along the normal, for the centre of mass of the kicked atoms with any ligands that hung on them, less any that have broken away. Their moment is that within the PAW spheres, which hold only part of it.", "columns": ["fs", "rise_Å", "kinetic_energy_eV", "the_cell's_potential_energy_eV", "pull_back_eV_per_Å", "moment_μB"], "rows": [[8.8, 0.51, 7.89, 0.94, 3.08, 0.0], [19.24, 1.06, 6.09, 2.57, 3.58, 1.06], [29.63, 1.53, 4.35, 4.02, 3.63, 1.47], [43.13, 2.03, 2.75, 5.52, 2.58, 1.81], [59.63, 2.51, 1.77, 6.14, 1.58, 2.0], [80.63, 3.01, 1.14, 7.0, 1.03, 2.05], [107.63, 3.52, 0.74, 7.29, 0.57, 2.05], [139.13, 4.01, 0.52, 7.47, 0.32, 2.11], [176.63, 4.52, 0.41, 7.34, 0.21, 2.11], [218.63, 5.02, 0.32, 7.7, 0.11, 2.1]], "hardest_pull_eV_per_Å": 3.74, "at_a_rise_of_Å": 1.27, "as_TiH_comes_clear": {"angle_from_the_normal_deg": 36, "kinetic_energy_of_its_sideways_motion_eV": 0.17, "kinetic_energy_of_its_rotation_and_vibration_eV": 0.01, "kinetic_energy_of_the_slab_eV": 0.67, "largest_move_of_an_atom_of_the_slab_Å": 0.72}}, "tests_of_the_method": {"The frozen removal energy in r²SCAN on a shifted 4×4 mesh": {"eV": 7.91, "difference_eV": -0.03, "difference_%": -0.4}}, "structure": {"about": "In Å, with atoms counted from 0.", "cell": [[8.449, 0.0, 0.0], [0.0, 8.449, 0.0], [0.0, 0.0, 23.0]], "symbols": ["Ti", "Ti", "Ti", "Ti", "Ti", "Ti", "Ti", "Ti", "N", "N", "N", "N", "N", "N", "N", "N", "Ti", "Ti", "Ti", "Ti", "Ti", "Ti", "Ti", "Ti", "N", "N", "N", "N", "N", "N", "N", "N", "Ti", "Ti", "Ti", "Ti", "Ti", "Ti", "Ti", "Ti", "N", "N", "N", "N", "N", "N", "N", "N", "Ti", "Ti", "Ti", "Ti", "Ti", "Ti", "Ti", "Ti", "N", "N", "N", "N", "N", "N", "N", "N", "H", "H", "H", "H", "H", "H", "H", "H"], "positions": [[2.112, 4.224, 2.0], [4.224, 6.336, 2.0], [2.112, 0.0, 2.0], [4.224, 2.112, 2.0], [6.336, 4.224, 2.0], [0.0, 6.336, 2.0], [6.336, 0.0, 2.0], [0.0, 2.112, 2.0], [4.224, 4.224, 2.0], [6.336, 6.336, 2.0], [4.224, 0.0, 2.0], [6.336, 2.112, 2.0], [0.0, 4.224, 2.0], [2.112, 6.336, 2.0], [0.0, 0.0, 2.0], [2.112, 2.112, 2.0], [4.224, 4.224, 4.112], [6.336, 6.336, 4.112], [4.224, 0.0, 4.112], [6.336, 2.112, 4.112], [0.0, 4.224, 4.112], [2.112, 6.336, 4.112], [0.0, 0.0, 4.112], [2.112, 2.112, 4.112], [6.336, 4.224, 4.112], [0.0, 6.336, 4.112], [6.336, 0.0, 4.112], [0.0, 2.112, 4.112], [2.112, 4.224, 4.112], [4.224, 6.336, 4.112], [2.112, 0.0, 4.112], [4.224, 2.112, 4.112], [6.363, 4.243, 6.282], [-0.029, 6.37, 6.219], [6.36, -0.019, 6.283], [-0.048, 2.088, 6.289], [2.095, 4.242, 6.26], [4.246, 6.398, 6.279], [2.09, -0.025, 6.279], [4.263, 2.064, 6.269], [0.01, 4.222, 6.25], [2.117, 6.329, 6.251], [0.01, 0.012, 6.265], [2.114, 2.112, 6.262], [4.224, 4.225, 6.257], [6.326, 6.33, 6.262], [4.224, 0.014, 6.28], [6.325, 2.115, 6.266], [0.042, 4.091, 8.261], [2.246, 6.298, 8.266], [0.051, 0.054, 8.374], [2.121, 2.131, 8.278], [4.2, 4.218, 8.264], [6.279, 6.277, 8.366], [4.075, 0.036, 8.427], [6.306, 2.274, 8.37], [2.11, 4.228, 8.443], [4.278, 6.349, 8.424], [2.056, -0.04, 8.452], [4.207, 2.135, 8.409], [6.377, 4.291, 8.448], [-1.08, 7.404, 9.867], [6.211, 2.046, 10.614], [-0.02, 2.058, 8.454], [-0.531, 6.837, 10.512], [8.64, 6.156, 8.228], [5.482, 1.312, 10.714], [6.169, 0.192, 8.211], [-1.799, 7.882, 10.414], [5.905, 2.886, 11.099], [7.073, 1.723, 11.05], [4.51, 0.025, 10.209]], "held_atoms": [0, 1, 2, 3, 4, 5, 6, 7, 8, 9, 10, 11, 12, 13, 14, 15, 16, 17, 18, 19, 20, 21, 22, 23, 24, 25, 26, 27, 28, 29, 30, 31], "kicked_atoms": [54, 71], "direction_of_the_kick": [0, 0, 1], "moves_of_over_0.2_Å_by_the_end_of_the_trial_at_8.857_eV": {"Ti 54": [-1.67, -0.04, 5.05], "N 62": [-0.32, -0.09, -0.07], "H 66": [-0.55, 0.32, -0.1], "H 67": [0.36, -0.03, -0.21], "H 70": [-0.57, -0.45, -0.06], "H 71": [-1.02, 1.4, 3.27]}}, "run_times": ["r²SCAN relaxation in VASP (72 atoms): 1,665 s on 32 vCPUs (Intel Xeon).", "single point in VASP (r²SCAN), 7 runs (70 to 72 atoms): 115 to 749 s each on 32 vCPUs (AMD EPYC, Intel Xeon).", "single points of a free atom or molecule in VASP, in several spin states (r²SCAN), 4 runs (2 atoms): 182 to 413 s each on 16 vCPUs (AMD EPYC, Intel Xeon).", "a leg of a r²SCAN trajectory in VASP, 16 runs (72 atoms): 2,573 to 9,186 s each on 32 vCPUs (AMD EPYC, Intel Xeon).", "single points in VASP (r²SCAN, r²SCAN+rVV10, PBEsol, RPBE), 2 runs (70 to 72 atoms): 332 to 364 s each on 32 vCPUs (AMD EPYC).", "single points of a free atom or molecule in VASP, in several spin states (r²SCAN, r²SCAN+rVV10, PBEsol, RPBE) (2 atoms): 317 s on 16 vCPUs (AMD EPYC).", "r²SCAN single point in VASP, with Bader's charges by critic2 (72 atoms): 188 s on 32 vCPUs (AMD EPYC)."]}